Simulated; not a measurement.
{"formula": "HfFeB4", "space_group": "Cmmm", "property": "magnetocrystalline anisotropy and orbital moments", "method": {"name": "r²SCAN with spin–orbit coupling, in the projected form, by second variation, summed by tetrahedra", "program": "dft", "known_error": "On 20 ferromagnetic metals in our tests, given their measured structures and orders, it had the measured easy direction for 16 and the anisotropy constant within a factor of two for 10, but another order can reverse its sign. r²SCAN has no unique form for spins that can tilt. On 60 random magnets with small cells, in the DFT code but with smearing, older PAW data and coarser k-meshes, the spin–orbit part in its multicollinear form, which we trust less, differed from the projected form's by a median of 21%, and had the other sign for 6. In the projected form, second variation came within 10% of self-consistent runs for 56 of the 58 of those that had both."}, "notes": ["With so heavy an element, second variation can be a third off a self-consistent result.", "The anisotropy is for 0 K, and includes the dipolar energy. We haven't tested the orbital moments against measurements.", "The remaining notes are on the crystal's structure and ground state.", "r²SCAN puts the magnetic metals Cr, Fe and Co too low in energy beside many of their compounds, so one that has been made can seem unstable, most of all where that element is among its competing phases.", "r²SCAN can give a metal moments that are too large, or that the real one lacks, and can choose the wrong order."], "values": {"anisotropy_constant_MJ_per_m3": 0.083, "anisotropy_energy_meV_per_magnetic_atom": 0.027, "easy_axis": "c", "hard_axis": "[1 0.07 0]", "direction_is_clear_of_the_k_point_error": true, "orbital_moments_μB": {"spins along c": {"Fe": 0.048}, "spins along [−0.11 1 0]": {"Fe": 0.034}}}, "structure": {"cell": {"a": 7.072, "b": 9.02, "c": 3.241}, "sites": [["Hf", "4i", 0, 0.1984, 0], ["Fe", "4g", 0.3203, 0, 0], ["B", "4h", 0.1217, 0, 0.5], ["B", "4j", 0, 0.4068, 0.5], ["B", "8q", 0.2239, 0.3419, 0.5]], "relaxed_in": "r²SCAN", "starting_structure": "a calculated one, made by putting other elements into a structure from the Materials Project or the Crystallography Open Database and relaxing it with the learned potential PET-OMat"}, "ground_state": {"method": "r²SCAN", "program": "dft", "energy_above_hull_meV_per_atom": 15, "magnetic_order": "antiferromagnetic"}, "notes_on_the_results": {"notes": ["In the calculated order, spins are parallel out to 2.54 Å, and opposed in all of the Fe–Fe pairs at 3.24 Å and in all at 4.12 Å. The real crystal's pattern can be another.", "Spin–orbit coupling is added to the collinear state by second variation. In r²SCAN the spin moments within atomic spheres are Fe ±1.09 μB.", "The easiest direction is c. Spins along [−0.11 1 0] cost 0.0268 meV per magnetic atom more, and along [1 0.07 0], the hardest, 0.1492. The barrier between the first two is K = 0.083 MJ/m³, to within about 0.017 from the k-points and how they are summed. The order has less symmetry than the crystal, and this is for the domain whose spins are reversed by the shortest step along [1 −1 0] and kept by that along [110].", "In meV per magnetic atom, the energy along [−0.11 1 0] less that along c is made of +0.042 from spin–orbit coupling in second variation with smearing, −0.010 from removing the smearing and −0.005 from the dipolar fields between the atoms (without a sample's shape). Half the change in each element's spin–orbit energy is Hf −0.024, Fe +0.066, B +0.000. That splits what two elements cause together equally between them, and would add up to the first part if second order were exact.", "Orbital moments are means over a site's atoms, projected on orthogonalised (Löwdin) atomic orbitals, in second variation, and positive where parallel to the atom's spin.", "The dipolar part is summed over the spin density of the run without spin–orbit coupling. It leaves out each atom's field on itself, taking an atom to be all the points that lie nearest to it. With touching spheres as the atoms, it would be −0.0057 meV per magnetic atom, in place of −0.0053.", "In its projected form, r²SCAN sees the spin density only along the direction that is being tested, so a tilt of the spins away from that direction has no exchange field.", "The finest k-mesh has 1,728 points. The directions' energies are summed on it by tetrahedra, which have no smearing but converge more slowly with the k-mesh. The density, the spin and orbital moments and the elements' shares have a Gaussian smearing of 0.1 eV. The PAW data and the cutoff, of 561 eV, are the defaults of the DFT code."]}, "run_times": {"this_property": ["r²SCAN single point (24 atoms, 216 k-points, spin-polarised): 42 s on 8 vCPUs (Intel Xeon).", "NumPy and SciPy, dipolar sum over the spin density: 8 s on 8 vCPUs (Intel Xeon).", "r²SCAN single point with force-theorem magnetic anisotropy, continued from the converged state (24 atoms, 216 k-points, 1,728-point k-mesh for the non-self-consistent bands, spin-polarised): 11 min on 8 vCPUs (Intel Xeon).", "Together these used 96 vCPU-minutes."]}}